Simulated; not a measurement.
{"formula": "TiS3", "space_group": "P2_1/m", "property": "the phonon spectrum, its stability, and the vibrational entropy and zero-point energy", "method": {"name": "harmonic phonons, starting from the crystal as relaxed in r²SCAN+rVV10", "program": "dft", "settings": {"functional": "r2SCAN"}, "run_in": "r²SCAN+rVV10", "as_run": ["Harmonic phonons with r²SCAN+rVV10, by frozen waves at 8 distinct wavevectors, interpolated by phonopy from a superlattice that is at least 6 Å across. The LO–TO splitting is from Born charges and ε∞ found by perturbation theory with r²SCAN."], "by_quantity": ["standard entropy: r²SCAN+rVV10, harmonic, at 298 K", "heat capacity: r²SCAN+rVV10, harmonic, at constant volume, at 298 K", "highest phonon at Γ without LO–TO splitting: r²SCAN+rVV10, harmonic"], "in_general": "Force constants come from frozen waves, after relaxing the crystal again if the functional is another, and the LO–TO splitting from Born charges. Anharmonicity is left out, so a structure that heat keeps stable can have imaginary modes. Soft modes depend strongly on the cell, and therefore on the functional. Nine in ten simple crystals' entropies lie within 6% of measured ones (76 tests; CRC Handbook; Robie and Hemingway, 1995). The DFT code gives the forces and Born charges. Our own scripts find the force constants and frequencies at the calculated wavevectors. phonopy interpolates between them, and the scripts sum over its modes."}, "notes": ["Harmonic phonons with r²SCAN+rVV10, by frozen waves at 8 distinct wavevectors, interpolated by phonopy from a superlattice that is at least 6 Å across. The LO–TO splitting is from Born charges and ε∞ found by perturbation theory with r²SCAN.", "Dispersion: every mode's frequency in cm⁻¹ along three lines from Γ, in the reciprocal axes of the conventional cell, up to the wave that doubles the primitive cell. A point with * is interpolated. At ζ = 0 the modes have the field of a long wave along that line. On a superlattice under 10 Å across, a low mode with * can be off by half or more, as one was in HfVGe."], "values": {"has_no_imaginary_phonon_by_r²SCAN+rVV10": true, "lowest_optical_phonon_at_Γ_(negative_if_imaginary)_by_r²SCAN+rVV10_in_cm⁻¹": 85, "highest_phonon_at_Γ_without_the_LO_shift_by_r²SCAN+rVV10_in_cm⁻¹": 569, "lowest_phonon_among_the_waves_that_double_the_cell_(negative_if_imaginary)_by_r²SCAN+rVV10_in_cm⁻¹": 22, "most_imaginary_phonon_(negative_or_0_if_there_is_none)_by_r²SCAN+rVV10_in_cm⁻¹": 0, "top_of_the_phonon_spectrum_by_r²SCAN+rVV10_in_cm⁻¹": 578, "mean_phonon_frequency_by_r²SCAN+rVV10_in_cm⁻¹": 257, "ratio_of_the_lowest_phonon_gap's_upper_edge_to_its_lower_(1_if_there_is_no_gap)_by_r²SCAN+rVV10": 1.35, "zero-point_energy_by_r²SCAN+rVV10_in_meV_per_atom": 47.8, "vibrational_entropy_at_298_K_by_r²SCAN+rVV10_in_J/(K·mol_of_atoms)": 24.6, "harmonic_heat_capacity_at_298_K_by_r²SCAN+rVV10_in_J/(K·mol_of_atoms)": 21.6}, "structure": {"cell": {"a": 4.996, "b": 3.402, "c": 8.818, "beta": 97.44}, "sites": [["Ti", "2e", 0.2155, 0.25, 0.3476], ["S", "2e", 0.0293, 0.25, 0.822], ["S", "2e", 0.6227, 0.25, 0.8254], ["S", "2e", 0.7381, 0.25, 0.4498]], "relaxed_in": "r²SCAN+rVV10", "starting_structure": "a measured one from the Crystallography Open Database"}, "notes_on_the_results": {"notes": ["Stability: no mode is imaginary at the wavevectors that were calculated, and the interpolation finds none between them, though it can miss a weak instability to a uniform strain.", "At Γ the optical modes are at 85, 87, 93, 105, 119, 127, 178, 207, 216, 223, 269, 275, 298, 300, 303, 308, 329, 371, 402, 565 and 569 cm⁻¹. That is without the field of a longitudinal wave, which raises no mode above the highest. The whole spectrum's top is 578 cm⁻¹.", "On the zone's boundary, where a wave doubles the cell, the lowest mode at each point is 22 cm⁻¹ at q = (0, 0, 1/2), 83 cm⁻¹ at q = (0, 1/2, 0), 83 cm⁻¹ at q = (0, 1/2, 1/2), 83 cm⁻¹ at q = (1/2, 0, 0), 85 cm⁻¹ at q = (1/2, 0, 1/2), 147 cm⁻¹ at q = (1/2, 1/2, 0) and 147 cm⁻¹ at q = (1/2, 1/2, 1/2). The softest has 66% of its kinetic energy on S and 34% on Ti, and moves the atoms mostly along a. Here q is in the reciprocal axes of the conventional cell.", "Branches, with each element's share of their kinetic energy: 22 from 0 to 409 cm⁻¹ (73% S, 27% Ti); 2 from 553 to 578 cm⁻¹ (98% S). The gap between them is 144 cm⁻¹ wide, and the frequency of its upper edge is 1.35 times that of its lower edge.", "The mean frequency is 257 cm⁻¹. By element it is 259 for Ti and 256 for S. At 298 K the root-mean-square displacement along one axis, averaged over all directions, is 0.081 Å for Ti and 0.098 Å for S. The displacements are rough, since they rest on long waves that slide layers, chains or molecules past one another.", "The zero-point energy is 47.8 meV per atom, and the vibrational free energy, with it, is 13 meV per atom at 298 K, −92 at 600 K and −288 at 1000 K. At 298 K the entropy is 24.6 and the heat capacity at constant volume 21.6 J/(K·mol of atoms), which is 87% of 3R. These leave out anharmonicity and thermal expansion.", "Along (ζ, 0, 0), ζ = 0: 0 (×3), 85, 87, 93, 105, 119, 127, 178, 215, 216, 223, 269, 275, 298, 300, 304, 308, 344, 371, 402, 565, 569; ζ = 1/8*: 23, 25, 49, 88, 98, 102, 112, 120, 131, 176, 215, 218, 222, 269, 274, 290, 303, 306, 309, 344, 372, 400, 566, 571; ζ = 1/4*: 49, 51, 91, 92, 109, 121, 125, 129, 141, 171, 215, 220, 224, 268, 272, 278, 303, 307, 318, 342, 374, 396, 569, 573; ζ = 3/8*: 70, 79, 93, 113, 118, 122, 133, 143, 158, 171, 216, 218, 232, 262, 268, 270, 302, 307, 327, 339, 378, 390, 571, 577; ζ = 1/2: 83, 88, 98, 109, 122, 123, 139, 145, 168, 172, 216, 217, 244, 247, 268, 269, 302, 307, 334, 335, 384 (×2), 572, 578.", "Along (0, ζ, 0), ζ = 0: 0 (×3), 86, 87, 93, 105, 119, 127, 178, 207, 216, 223, 269, 298, 300, 304, 308, 329, 360, 371, 402, 565, 569; ζ = 1/8*: 28, 38, 81, 96, 101, 101, 130, 146, 149, 171, 214, 231, 232, 283, 292, 301, 303, 306, 323, 355, 372, 393, 563, 566; ζ = 1/4*: 75, 84, 87, 102, 118, 158, 177, 179, 185, 192, 230, 250, 252, 274, 291, 295, 303, 309, 320, 337, 375, 376, 558, 560; ζ = 3/8*: 84, 85, 130, 137, 150, 156, 194, 205, 215, 218, 244, 256, 263, 276, 293, 294, 298, 301, 321, 323, 369, 374, 554, 555; ζ = 1/2: 82 (×2), 156 (×2), 167 (×2), 201 (×2), 207 (×2), 251 (×2), 278 (×2), 295 (×2), 299 (×2), 320 (×2), 370 (×2), 553 (×2).", "Along (0, 0, ζ), ζ = 0: 0 (×3), 85, 87, 93, 105, 119, 127, 178, 207, 216, 223, 269, 275, 298, 300, 304, 308, 329, 371, 409, 569 (×2); ζ = 1/8*: 8, 12, 20, 86, 87, 93, 106, 118, 127, 176, 208, 216, 223, 269, 275, 298, 301, 303, 308, 329, 371, 409, 569, 570; ζ = 1/4*: 15, 23, 37, 84, 86, 93, 108, 116, 126, 171, 208, 216, 223, 269, 275, 298, 302, 304, 307, 329, 371, 409, 569, 570; ζ = 3/8*: 20, 30, 50, 82, 86, 93, 110, 114, 125, 166, 208, 217, 223, 268, 275, 297, 302, 304, 307, 329, 370, 409, 569, 570; ζ = 1/2: 22, 33, 55, 81, 86, 93, 111, 113, 125, 164, 208, 217, 223, 268, 275, 297, 302, 305, 307, 329, 370, 409, 569, 570."]}, "run_times": {"this_calculation": ["r²SCAN+rVV10 single point, 65 runs: from 8 s (8 atoms, 384 k-points) to 2.5 min (16 atoms, 192 k-points) on 16 vCPUs, summing to 63 min.", "r²SCAN DFPT permittivity and Born charges with their ground state (8 atoms, 288 k-points, 1,152-point k-mesh for the field's response in a reduced basis): 3.0 min on 16 vCPUs (Intel Xeon).", "phonopy, phonon spectrum and thermal properties from given force constants (8 atoms): 3 s on 4 vCPUs (Intel Xeon).", "phonopy, phonon dispersion from given force constants (8 atoms): 2 s on 4 vCPUs (Intel Xeon).", "Together these used 18 vCPU-hours."]}}